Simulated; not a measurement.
{"formula": "SrAu6Ge", "space_group": "R-3m", "property": "relaxed structure and formation energy", "method": {"name": "r²SCAN", "program": "dft", "known_error": "On alloys and other crystals with few anions or none in our tests, it missed measured formation enthalpies by 0.05 eV per atom and volumes by 1.5% on average. Its competing phases and elements may have used any of our builds. Put on one zero, their energies agreed within 0.13 meV per atom in nine of ten, but about one magnetic run in fifty ended in another state."}, "notes": ["A learned potential took the relaxation's first steps, and DFT finished it. No distortion of lower symmetry was looked for, except any that an order of spins or orbitals brings, so the crystal may be unstable against one.", "The values with spin–orbit coupling rest on a further run, with no atom moved. All the others leave it out.", "The hull is built from a list of measured and predicted phases of these elements, in the same method. Most of those were relaxed by a learned potential and then loosely by DFT, which in a few left the potential's cell as it was.", "In our tests the cohesive energies of 22 transition metals missed by 0.4 eV per atom on average, and a compound carries its elements' errors in proportion.", "The states at the Fermi level are averaged over about 0.1 eV.", "The formation energy is relative to fcc Sr (ferromagnetic in r²SCAN, unlike the real metal; the moments lower that metal by about 8 meV per Sr atom), fcc Au and diamond Ge.", "Our list of phases has no other structure of this formula, so none was compared."], "structure": {"cell": {"a": 6.881, "c": 12.913}, "sites": [["Sr", "3a", 0, 0, 0], ["Au", "18h", 0.1319, 0.8681, 0.2301], ["Ge", "3b", 0, 0, 0.5]], "relaxed_in": "r²SCAN", "before_relaxation": {"source": "a calculated one from the Alexandria database", "space_group": "R-3m", "cell": {"a": 6.972, "c": 13.022}, "sites": [["Sr", "3a", 0, 0, 0], ["Au", "18h", 0.1318, 0.8682, 0.2301], ["Ge", "3b", 0, 0, 0.5]]}}, "values": {"formation_energy_eV_per_atom": -0.28, "energy_above_hull_meV_per_atom": 81, "cohesive_energy_eV_per_atom": 3.56, "band_gap_eV": 0.0, "states_at_fermi_level_per_eV_per_atom": 0.35, "unenhanced_sommerfeld_coefficient_mJ_per_K2_per_mol_of_atoms": 0.82, "density_g_per_cm3": 12.63, "volume_Å3_per_atom": 22.06, "magnetic_order": "none", "formation_energy_with_spin_orbit_eV_per_atom": -0.28, "band_gap_with_spin_orbit_eV": 0.0, "states_at_fermi_level_with_spin_orbit_per_eV_per_atom": 0.36, "dimensions_of_bonding": 3, "is_polar": false, "nearest_neighbours_Å": {"Au–Ge": 2.54, "Sr–Au": 3.36}, "neighbours": {"Sr": "18 Au (6 at 3.36 and 12 at 3.71 Å)", "Au": "1 Ge at 2.54 Å, 5 Au (2 at 2.72, 1 at 2.79 and 2 at 2.91 Å) and 3 Sr (1 at 3.36 and 2 at 3.71 Å)", "Ge": "6 Au at 2.54 Å"}, "lowest_mixture_of_other_formulas": [{"formula": "SrAu5", "space_group": "P6/mmm", "share_of_atoms": 0.75, "formation_energy_eV_per_atom": -0.482, "structure_is_from": "the Materials Project"}, {"formula": "Au", "share_of_atoms": 0.125}, {"formula": "Ge", "share_of_atoms": 0.125}], "energy_above_that_mixture_meV_per_atom": 81}, "notes_on_the_results": {"notes": ["No lower state came from starting with parallel spins."]}, "run_times": {"relaxation_and_ground_state": ["The learned potential PET-MAD, first guess at the structure, which DFT may not use (8 atoms): 15 s on 4 vCPUs (AMD EPYC).", "r²SCAN single point, 5 runs (8 atoms): from 8 s (175 k-points, light settings) to 24 s (676 k-points) on 4 vCPUs (Intel Xeon), summing to 71 s.", "r²SCAN relaxation, 2 runs (8 atoms): 9 s (243 k-points, 5 steps) and 19 s (676 k-points, 4 steps) on 16 vCPUs (Intel Xeon).", "r²SCAN single point with band energies (8 atoms, 7×7×7 k-mesh, bands at 162 k-points): 21 s on 16 vCPUs (Intel Xeon).", "r²SCAN single point with density of states (8 atoms, 5×5×5 k-mesh, 10×10×10 k-mesh for the density of states): 28 s on 4 vCPUs (Intel Xeon).", "r²SCAN+SOC single point with density of states (8 atoms, 5×5×5 k-mesh, 10×10×10 k-mesh for the density of states): 14 s on 16 vCPUs (AMD EPYC).", "Together these used 24 vCPU-minutes."]}}